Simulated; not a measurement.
{"title": "H* + H* → H₂(g), at neighbouring atoms of two dimers in one row (Ge–H and Ge–H) on H-covered Si(001)-2×1", "sort": "recombinative desorption", "process": "epitaxy on Si from the vapour, or its doping, pretreatment or contamination", "equation": "H* + H* → H₂(g)", "surface": "H-covered Si(001)-2×1: rows of dimers, eight to a cell. Each dangling bond bears H. The site is neighbouring atoms of two dimers in one row (Ge and Ge), which each bear H. In the equation, * marks a group on the surface.", "series": [{"series": "recombinative desorption, as the site's atoms change (reaction: H* + H* → H₂(g); crystal: Si; face: (001)-2×1; cover of the other sites: H; site: neighbouring atoms of two dimers in one row)", "what_changes": "the site's atoms", "here": "at neighbouring atoms of two dimers in one row (Ge–H and Ge–H)"}, {"series": "recombinative desorption, as the site changes (reaction: H* + H* → H₂(g); crystal: Si; face: (001)-2×1; cover of the other sites: H; site's atoms: Ge and Ge)", "what_changes": "the site", "here": "at neighbouring atoms of two dimers in one row (Ge–H and Ge–H)"}, {"series": "recombinative desorption, as the cover of the other sites changes (reaction: H* + H* → H₂(g); crystal: Si; face: (001)-2×1; at neighbouring atoms of two dimers in one row (Ge–H and Ge–H))", "what_changes": "the cover of the other sites", "here": "H"}, {"series": "recombinative desorption, as the reaction changes (crystal: Si; face: (001)-2×1; cover of the other sites: H; site: neighbouring atoms of two dimers in one row; site's atoms: Ge and Ge)", "what_changes": "the reaction", "here": "H* + H* → H₂(g), at neighbouring atoms of two dimers in one row (Ge–H and Ge–H)"}, {"series": "recombinative desorption, as the crystal changes (reaction: H* + H* → H₂(g); face: (001)-2×1; cover of the other sites: H; strain: that of growth on Si; at neighbouring atoms of two dimers in one row (Ge–H and Ge–H))", "what_changes": "the crystal", "here": "Si"}], "method": {"slab": "The slab has 7 atomic layers, and was built at the bulk's r²SCAN+rVV10 lattice constants. Its lowest two layers are held, as is the underside's ending of H. The top's reconstruction and cover were chosen, and weren't tested against others. For this record DFT relaxed all but the 64 held atoms of the slab's 160 (Ge₂Si₁₁₀H₄₈), in a periodic cell of 15.37 by 15.37 Å at 90° (2.36 nm²) that is 22.5 Å high.", "dft": "Plane-wave PAW DFT in our DFT code, with a cutoff of 510 eV (around which the plane waves fade out), the single k-point (0.25, 0.25), Gaussian smearing of 0.02 eV and a dipole correction. Each gas is one molecule in a box, at the same cutoff. Structures were converged on r²SCAN+rVV10's own forces, to 0.03 eV/Å unless a doubt says otherwise, by our optimiser, in which a learned potential only chooses the next point. Each energy is then a single point with a search for lower electronic states, magnetic ones included. The values in HSE06-D3(BJ), rev-vdW-DF2 and RPBE are such single points on r²SCAN+rVV10's structures, and not those methods' own minima or saddles. RPBE has no dispersion term, so can put a state that dispersion binds, as it does a large adsorbed molecule, far too high.", "search": "Paths were searched with the potential PET-MAD (PET-MAD-S 1.6, learned from r²SCAN without spin), with D3(BJ) added. From 1 choice of reacting atoms it relaxed 95 poses with the bonds half made, tried to climb from 1 of them to saddles, and drove the bonds from 10 other starts, and found 11 paths, repeats included. One of the lowest paths was then tried in DFT. Each saddle has a negative curvature in DFT, and was followed down on both sides. A lower path, or another reaction altogether, may exist.", "zero_point_terms": "They are harmonic, from the vibrations of 11 atoms at and around the reacting bonds, with all the others held. Each is for r²SCAN+rVV10's own states, and needn't suit a method whose value is between others."}, "known_errors": ["This sort of step missed our check against measurements. Against 6 measured barriers to the desorption of H₂ from Si, Ge and diamond, and of HCl and HBr from Ge, with zero-point terms added and the lowest of our mechanisms for each, r²SCAN+rVV10 was off by 0.33 eV on average (15% of their mean size), and too high in 4. On the same structures the error was 0.34 eV (15%) in HSE06-D3(BJ), 0.43 eV (19%) in rev-vdW-DF2, 0.49 eV (21%) in RPBE. Of 8 differences over 0.3 eV between those cases, r²SCAN+rVV10 had the right sign in 8, and was off by 0.63 eV (39%) on average. Most of the references rest on desorption peaks with an assumed prefactor, and are uncertain by about 15%. The largest misses, on diamond, are each for one mechanism. ", "In 94 random steps of this kind, a second search with two to four times the tries found a path more than 0.1 eV lower, or one with no barrier, in 6, where barriers averaged 1.0 eV. Six slower ones hadn't ended, and neither search can find a mechanism that wasn't among its routes.", "On our structures, mostly of non-metals, VASP's single points repeated 133 of r²SCAN+rVV10's barriers to 0.008 eV on average (1% of their mean size), and 159 reaction energies to 0.012 eV (1%). A finer k-mesh moved such values by under 0.01 eV on average (under 1%), and by 0.17 eV at most.", "Energies are electronic ones, extrapolated to no smearing, with no zero-point, thermal or entropy terms and no spin–orbit coupling. They hold for this slab and coverage, and the slab's size wasn't varied for this case."], "reacting_bonds": {"site_and_mechanism": "the two groups join and leave", "bonds_to_form": ["H159–H160"], "bonds_to_break": ["Ge11–H159", "Ge15–H160"]}, "outcome": "One saddle was found on the path.", "values": [{"quantity": "barrier", "definition": "The energy of the saddle less that of the surface before the step.", "eV": {"r²SCAN+rVV10": 1.69, "HSE06-D3(BJ)": 1.73, "rev-vdW-DF2": 1.37, "RPBE": 1.41}, "agreement": "The slab's 3 methods with dispersion span 0.36 eV, or 21% of r²SCAN+rVV10's value.", "zero_point_term_to_add_eV": {"r²SCAN+rVV10": -0.08}}, {"quantity": "reverse barrier", "definition": "The energy of the saddle less that of the path's end.", "eV": {"r²SCAN+rVV10": 0.03, "HSE06-D3(BJ)": 0.05, "rev-vdW-DF2": -0.09, "RPBE": -0.02}, "agreement": "The slab's 3 methods with dispersion disagree on the sign, and span 0.14 eV.", "zero_point_term_to_add_eV": {"r²SCAN+rVV10": 0.03}}, {"quantity": "largest rise", "definition": "Each method's own largest rise from one state to a later one, between the reactants and the products, among the states that it calculated. In r²SCAN+rVV10 it's from the surface before the step to the products apart.", "eV": {"r²SCAN+rVV10": 1.72, "HSE06-D3(BJ)": 1.77, "rev-vdW-DF2": 1.54, "RPBE": 1.43}, "agreement": "The slab's 3 methods with dispersion span 0.23 eV, or 13% of r²SCAN+rVV10's value.", "zero_point_term_to_add_eV": {"r²SCAN+rVV10": -0.14}}, {"quantity": "reaction energy", "definition": "The energy of the products apart less that of the surface before the step. It's negative where the step releases energy. The surface after is the lowest of 3 relaxed forms.", "eV": {"r²SCAN+rVV10": 1.72, "HSE06-D3(BJ)": 1.77, "rev-vdW-DF2": 1.54, "RPBE": 1.39}, "agreement": "The slab's 3 methods with dispersion agree on the sign, and span 0.23 eV, or 13% of r²SCAN+rVV10's value. RPBE, without dispersion, has the same sign as r²SCAN+rVV10.", "zero_point_term_to_add_eV": {"r²SCAN+rVV10": -0.14}}, {"quantity": "reaction energy before anything leaves", "definition": "The energy of the path's end less that of the surface before the step.", "eV": {"r²SCAN+rVV10": 1.66, "HSE06-D3(BJ)": 1.68, "rev-vdW-DF2": 1.46, "RPBE": 1.43}, "agreement": "The slab's 3 methods with dispersion agree on the sign, and span 0.22 eV, or 13% of r²SCAN+rVV10's value. RPBE, without dispersion, has the same sign as r²SCAN+rVV10.", "zero_point_term_to_add_eV": {"r²SCAN+rVV10": -0.11}}, {"quantity": "desorption energy of what leaves", "definition": "The energy of the products apart less that of the path's end. It includes the surface's relaxation afterwards, and no barrier to it was searched for.", "eV": {"r²SCAN+rVV10": 0.05, "HSE06-D3(BJ)": 0.09, "rev-vdW-DF2": 0.08, "RPBE": -0.04}, "agreement": "The slab's 3 methods with dispersion agree on the sign, and span 0.04 eV. RPBE, without dispersion, has the opposite sign to r²SCAN+rVV10.", "zero_point_term_to_add_eV": {"r²SCAN+rVV10": -0.03}}], "rate_constants": {"about": "log₁₀ of rates in s⁻¹ over one saddle at one site, by harmonic transition-state theory. Each takes its method's energies, and r²SCAN+rVV10's quantum vibrations of the atoms that the zero-point terms cover, with those under 50 cm⁻¹ raised to that. The spread is that of the methods with dispersion. It isn't the whole error, since tunnelling, other paths, anharmonic motion and the other atoms' entropy are left out. None is given where a barrier is too low for the theory, or from a molecule that the method binds by under 3kT. They haven't been checked against measurements, and aren't rates of growth or etching.", "tables": [{"of": "From the surface before the step over the saddle.", "rates": [{"celsius": 400, "log10_per_second": {"r²SCAN+rVV10": 1.7, "HSE06-D3(BJ)": 1.4, "rev-vdW-DF2": 4.1, "RPBE": 3.8}, "spread_in_decades": 2.7}, {"celsius": 600, "log10_per_second": {"r²SCAN+rVV10": 4.6, "HSE06-D3(BJ)": 4.4, "rev-vdW-DF2": 6.5, "RPBE": 6.2}, "spread_in_decades": 2.1}, {"celsius": 800, "log10_per_second": {"r²SCAN+rVV10": 6.4, "HSE06-D3(BJ)": 6.2, "rev-vdW-DF2": 7.9, "RPBE": 7.7}, "spread_in_decades": 1.7}, {"celsius": 1000, "log10_per_second": {"r²SCAN+rVV10": 7.7, "HSE06-D3(BJ)": 7.5, "rev-vdW-DF2": 8.9, "RPBE": 8.8}, "spread_in_decades": 1.4}]}]}, "notes": ["Where two minima follow each other on the path, the saddle between them wasn't located. They can differ in conformation or in bonding."], "states": {"about": "All of these are r²SCAN+rVV10's, unless a key names another method. An atom's number is its place in the cell, and a bonded neighbour is any atom within about 1.3 times the sum of the covalent radii, which at a saddle can be a mere contact. Energies count from the surface before the step, with any arriving gas far away. An imaginary wavenumber is from DFT's curvature along a direction that the optimiser's model gave, so its size is a lower limit. Stiff vibrations are the harmonic ones above 1300 cm⁻¹, of the atoms around the reacting bonds alone. Bader's charges are left out where their basins were doubtful, and on a slab with covalent bonds between like atoms, where their signs can mislead. Löwdin's are on another scale, and are too positive by the electrons that their orbitals miss, as their mean shows. Atoms' moments are Hirshfeld's. A slab's gap and edges are those of the whole thin slab at its k-points, surface states and underside included, so they aren't the material's own. Those points omit Γ, so they can overstate even the slab's gap, and serve only to compare states. Where a molecule has no bound empty level, its LUMO is a state of its box. The dipole is the whole cell's, and is positive where its positive end is on top.", "in_order": [{"state": "the surface before the step", "is": "a minimum", "energy_eV": 0.0, "lengths_Å": {"H159–H160": 3.86, "Ge11–H159": 1.54, "Ge15–H160": 1.54}, "stiff_vibrations_per_cm": [2063, 2066, 2158, 2161], "bonded_neighbours_Å": {"Ge11": "H159 1.54, Si27 2.39, Si23 2.39, Si12 2.45", "Ge15": "H160 1.54, Si27 2.39, Si31 2.39, Si16 2.45", "H159": "Ge11 1.54", "H160": "Ge15 1.54"}, "loewdin_charges_e": {"Ge11": 0.03, "Ge15": 0.03, "H159": -0.01, "H160": -0.01, "mean of all atoms": 0.04}, "gap_eV": {"r²SCAN+rVV10": 1.99, "HSE06-D3(BJ)": 2.44}, "band_edges_from_the_vacuum_eV": {"r²SCAN+rVV10": {"highest_filled": -5.37, "lowest_empty": -3.38}, "HSE06-D3(BJ)": {"highest_filled": -5.62, "lowest_empty": -3.17}}, "dipole_e_Å": 0.21}, {"state": "the path's start", "is": "a minimum", "energy_eV": 0.0, "lengths_Å": {"H159–H160": 3.86, "Ge11–H159": 1.54, "Ge15–H160": 1.54}}, {"state": "the saddle", "is": "a saddle", "energy_eV": 1.69, "lengths_Å": {"H159–H160": 0.79, "Ge11–H159": 2.33, "Ge15–H160": 2.32}, "angles_deg": {"Ge11–H159–H160": 130, "Ge15–H160–H159": 130}, "imaginary_wavenumber_per_cm": 232, "stiff_vibrations_per_cm": [2157, 2159, 3299], "bonded_neighbours_Å": {"Ge11": "Si27 2.37, Si23 2.41, Si12 2.46", "Ge15": "Si27 2.37, Si31 2.41, Si16 2.46", "H159": "H160 0.79", "H160": "H159 0.79"}, "loewdin_charges_e": {"Ge11": -0.06, "Ge15": -0.05, "H159": 0.02, "H160": 0.02, "mean of all atoms": 0.04}, "moments_muB": {"cell": 0.0, "Ge15": -0.17, "Ge11": 0.17}, "gap_eV": {"r²SCAN+rVV10": 1.1, "HSE06-D3(BJ)": 1.44}, "dipole_e_Å": 0.18}, {"state": "intermediate 1", "is": "a minimum", "energy_eV": 1.66, "lengths_Å": {"H159–H160": 0.75, "Ge11–H159": 2.94, "Ge15–H160": 2.94}}, {"state": "the path's end", "is": "a minimum", "energy_eV": 1.66, "lengths_Å": {"H159–H160": 0.74, "Ge11–H159": 3.36, "Ge15–H160": 3.55}, "stiff_vibrations_per_cm": [2159, 2161, 4371], "bonded_neighbours_Å": {"Ge11": "Si27 2.38, Si23 2.39, Si12 2.45", "Ge15": "Si27 2.38, Si31 2.39, Si16 2.46", "H159": "H160 0.74", "H160": "H159 0.74"}, "loewdin_charges_e": {"Ge11": -0.06, "Ge15": -0.05, "H159": 0.03, "H160": 0.03, "mean of all atoms": 0.04}, "moments_muB": {"cell": 0.0, "Ge15": -0.5, "Ge11": 0.5}, "gap_eV": {"r²SCAN+rVV10": 1.06, "HSE06-D3(BJ)": 1.4}, "dipole_e_Å": 0.19}, {"state": "the surface after the step", "is": "a minimum", "stiff_vibrations_per_cm": [2159, 2161], "bonded_neighbours_Å": {"Ge11": "Si27 2.38, Si23 2.39, Si12 2.46", "Ge15": "Si27 2.38, Si31 2.39, Si16 2.46"}, "loewdin_charges_e": {"Ge11": -0.05, "Ge15": -0.05, "mean of all atoms": 0.04}, "moments_muB": {"cell": 0.0, "Ge15": -0.51, "Ge11": 0.51}, "gap_eV": {"r²SCAN+rVV10": 1.06, "HSE06-D3(BJ)": 1.41}, "band_edges_from_the_vacuum_eV": {"r²SCAN+rVV10": {"highest_filled": -5.11, "lowest_empty": -4.05}, "HSE06-D3(BJ)": {"highest_filled": -5.27, "lowest_empty": -3.86}}, "dipole_e_Å": 0.19}, {"state": "the leaving gas", "is": "a molecule of H₂", "lengths_Å": {"H159–H160": 0.74}, "stiff_vibrations_per_cm": [4432], "bonded_neighbours_Å": {"H159": "H160 0.74", "H160": "H159 0.74"}, "loewdin_charges_e": {"H159": 0.04, "H160": 0.04, "mean of all atoms": 0.04}, "homo_lumo_gap_eV": {"r²SCAN+rVV10": 10.91, "HSE06-D3(BJ)": 11.49}}]}, "structures": {"about": "Positions in Å of the reacting groups and the atoms that hold them, with the vacuum along +z. The slab is periodic in its plane, so two bonded atoms may be printed a cell apart. The minima and saddles are r²SCAN+rVV10's.", "the path's start": "Ge11 8.40 7.67 15.02; Si12 10.85 7.68 15.00; Ge15 8.40 11.54 15.02; Si16 10.85 11.53 15.00; Si23 7.79 5.74 13.76; Si27 7.79 9.61 13.76; Si31 7.79 13.48 13.76; H159 7.84 7.67 16.45; H160 7.84 11.54 16.45", "the saddle": "Ge11 8.40 7.72 15.00; Si12 10.86 7.69 14.99; Ge15 8.40 11.50 15.00; Si16 10.86 11.53 14.99; Si23 7.78 5.74 13.78; Si27 7.77 9.61 13.72; Si31 7.78 13.48 13.78; H159 8.08 9.22 16.75; H160 8.08 10.01 16.75", "the path's end": "Ge11 8.41 7.67 15.00; Si12 10.86 7.68 14.99; Ge15 8.41 11.55 15.00; Si16 10.86 11.54 14.99; Si23 7.79 5.73 13.75; Si27 7.76 9.61 13.78; Si31 7.79 13.49 13.75; H159 6.12 9.22 16.89; H160 5.88 9.93 16.88"}, "run_times": ["relaxations with the learned potential PET-MAD and D3(BJ) (160 atoms): 40 s on 8 vCPUs (AMD EPYC).", "search for the step's paths with the learned potential PET-MAD and D3(BJ) (160 atoms): 507 s on 16 vCPUs (Intel Xeon).", "r²SCAN+rVV10 relaxation in our DFT code, with the learned potential PET-MAD choosing the steps, 4 runs (158 to 160 atoms): 41 to 167 s each on 16 vCPUs (AMD EPYC).", "r²SCAN+rVV10 single point in our DFT code, with a search for lower electronic states, 9 runs (158 to 160 atoms): 78 to 344 s each on 16 vCPUs (AMD EPYC).", "r²SCAN+rVV10 search for saddles and their ends in our DFT code, with the learned potential PET-MAD choosing the steps (160 atoms): 2,723 s on 16 vCPUs (AMD EPYC).", "r²SCAN+rVV10 relaxation of a molecule in our DFT code, with the learned potential PET-MAD choosing the steps (2 atoms): 16 s on 8 vCPUs (AMD EPYC).", "r²SCAN+rVV10 single point of a molecule in our DFT code, with a search for lower electronic states (2 atoms): 15 s on 8 vCPUs (AMD EPYC).", "rev-vdW-DF2 single point of a molecule in our DFT code, with a search for lower electronic states (2 atoms): 10 s on 8 vCPUs (AMD EPYC).", "RPBE single point of a molecule in our DFT code, with a search for lower electronic states (2 atoms): 6 s on 8 vCPUs (AMD EPYC).", "HSE06-D3(BJ) single point of a molecule in our DFT code, with a search for lower electronic states (2 atoms): 10 s on 8 vCPUs (AMD EPYC).", "rev-vdW-DF2 single point in our DFT code, with a search for lower electronic states (160 atoms): 56 s on 16 vCPUs (AMD EPYC).", "RPBE single point in our DFT code, with a search for lower electronic states (160 atoms): 51 s on 16 vCPUs (AMD EPYC).", "HSE06-D3(BJ) single point in our DFT code, with a search for lower electronic states (160 atoms): 20 s on one H200.", "rev-vdW-DF2 single points on 3 structures in our DFT code, with a search for lower electronic states (160 atoms): 331 s on 16 vCPUs (AMD EPYC).", "RPBE single points on 3 structures in our DFT code, with a search for lower electronic states (160 atoms): 342 s on 16 vCPUs (AMD EPYC).", "HSE06-D3(BJ) single points on 3 structures in our DFT code, with a search for lower electronic states (160 atoms): 81 s on one H200.", "r²SCAN+rVV10 force constants by finite differences in our DFT code, 4 runs (158 to 160 atoms): 553 to 2,675 s each on 16 vCPUs (AMD EPYC).", "r²SCAN+rVV10 force constants by finite differences in our DFT code (2 atoms): 19 s on 8 vCPUs (AMD EPYC)."]}